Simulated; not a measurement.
{"material": "amorphous SiO₂/largely crystalline HfO₂ with an oxide layer of 75% Ti and 25% Ce", "family": "dipole layers between amorphous silica and largely crystalline hafnia", "design": {"dopant": "Ti", "codopant": "Ce", "share": 25}, "added_cations_1e14_per_cm2": {"Ce": 1.81, "Ti": 5.44}, "method": "Learned potentials made this structure. NEP89 quenched the two films, and PET-MAD relaxed them, and then, with every mass set to 25 u, melted the middle of the stack at 5000 K, held it at 3200 K for 4.5 ps, cooled it to 1400 K in 9 ps and then to 100 K, and relaxed it. r²SCAN at 500 eV (PAW, Γ point, dipole correction) then relaxed it for up to 12 steps, towards 0.12 eV/Å. Atoms tagged 0 stayed where the potentials put them, and those tagged 2 moved as one body. The undoped stacks' and crystalline oxides' values were calculated beforehand in the DFT code, with the same PAW files. A threshold shift is the vacuum step of a blank, which is the same stack with a layer of HfO₂, less this stack's.", "check_against_measurements": "This method missed its check: for six elements, differences between mean shifts were 0.32 V off, where 0.25 was allowed and predicting no change gives 0.44. That supports a large change's direction, and not its size. The other quantities are unchecked. No measured shift was compared for Ce. Measured with Ti alone, in other stacks: about +0.25 V for 1 nm of its oxide (Maeng et al., Applied Physics Letters 96, 082905, 2010).", "limits": "There is no silicon channel, gate metal or fixed charge, and the layer was put at the interface by hand. The potentials have no explicit long-range electrostatics. PET-MAD's energies favour large dipoles more than r²SCAN's do, so it probably exaggerates differences between layers. The slab's free faces can set its gap. The melt's height is fixed by an assumed volume for each oxide, which the added thickness mostly repeats.", "note": "This is one small glass. Its step scatters from glass to glass by 0.6 to 1.2 V, depending on the layer, so only the mean of many is a prediction. A state's shares are as the DFT code divides it among the atoms, and another division would give other shares.", "zero_of_the_shifts": "The blank only adds HfO₂ to HfO₂, which should shift nothing, yet its vacuum step lies 0.26 ± 0.05 V from that of the stack with no layer, for an unknown cause. So the zero of these shifts is unsure by about that much, and those from the blank were mostly more negative than the measured ones.", "threshold_shift_of_all_cells_V": {"mean": -0.278, "standard_error": 0.061, "cells": 122, "mean_from_the_stack_with_no_layer": -0.015}, "left_out_of_the_mean_because": "the gap was under 0.2 eV", "r2SCAN": {"vacuum_step_hafnia_less_silica_eV": -0.018, "slab_gap_eV": 0.078, "highest_filled_state_shares": {"O": 0.96, "Si": 0.0, "Hf": 0.04, "Ce": 0.0, "Ti": 0.0}, "lowest_empty_state_shares": {"O": 0.04, "Si": 0.0, "Hf": 0.0, "Ce": 0.96, "Ti": 0.0}, "threshold_shift_V": -1.822, "largest_force_left_eV_per_angstrom": 0.069, "dopants": {"Ce": {"effective_coordination_number": 4.49, "oxygen_bond_angstrom": 2.212, "share_of_its_oxygens_on_Si": 0.36, "share_of_its_oxygens_on_Hf": 0.64}, "Ti": {"effective_coordination_number": 4.16, "oxygen_bond_angstrom": 1.851, "share_of_its_oxygens_on_Si": 0.39, "share_of_its_oxygens_on_Hf": 0.61}}, "Si_O_Si_bridges": 41, "oxygens_on_one_Si": 14, "O_O_bonds": 0}, "structure_from_the_learned_potentials": {"cell_angstrom": [10.5, 10.5, 29.0], "elements": "O Si O Si O O Si Si O Si O Si O O O O Si O O O O Si Si O O O Si O O O O O Si O O O O Si O O O O Si O O Si Si Si O O O Si O O Si O O O O O O Si Si O O O O O Si Si Si Si O Hf O O Hf O O O Hf Hf O O O Hf O Hf O Hf O O Hf O O O O Hf O O O O O Hf Hf O O Hf Hf O O Hf Hf O Hf O O Hf O O O O O O O O Hf O Hf O Hf O O O O O O Hf O O O Hf Hf Hf O O Ce Ti O O Ti Ti Ti O O Ti O Ti O O O O Ce O O O O O", "tags": "001110000111110001010111100110010101011101101011111100110110000000000011112222222112121111212222121111112121222222222121111222211122121211112111111111111111111111111111", "positions_angstrom": [[10.264, 2.8, 5.311], [2.263, 7.018, 6.856], [1.006, 1.294, 16.832], [6.8, 0.504, 12.02], [3.128, 9.378, 13.099], [3.798, 2.827, 8.1], [10.419, 5.594, 7.351], [8.931, 3.667, 5.82], [3.517, 6.931, 5.852], [4.491, 9.272, 12.225], [4.448, 1.174, 9.932], [4.609, 2.718, 9.505], [6.226, 2.967, 9.528], [4.462, 9.262, 10.57], [2.628, 7.058, 8.436], [5.298, 7.05, 7.676], [6.586, 6.3, 8.269], [6.768, 10.41, 10.505], [7.691, 7.498, 8.334], [8.844, 6.7, 10.489], [1.378, 5.684, 6.672], [1.135, 1.516, 11.714], [2.674, 8.476, 14.418], [8.894, 2.275, 9.62], [0.939, 0.171, 10.84], [4.754, 1.205, 6.159], [3.985, 2.627, 6.496], [5.257, 0.235, 12.603], [10.286, 1.719, 12.568], [5.816, 10.239, 8.13], [1.142, 0.468, 5.941], [7.87, 10.416, 13.019], [9.658, 3.0, 8.381], [1.481, 9.208, 15.199], [2.437, 2.69, 5.948], [8.857, 3.151, 17.544], [10.167, 6.987, 8.128], [7.604, 5.763, 10.896], [3.857, 3.731, 10.536], [9.217, 5.627, 15.602], [7.506, 3.908, 5.034], [1.437, 8.137, 10.405], [5.351, 10.342, 9.706], [3.308, 9.922, 7.251], [9.963, 2.89, 15.005], [5.055, 7.336, 6.089], [0.656, 9.458, 9.834], [9.078, 7.598, 9.166], [6.389, 5.84, 9.802], [2.801, 2.585, 15.116], [9.58, 9.037, 9.682], [2.297, 4.102, 10.942], [1.452, 8.335, 6.347], [1.031, 9.946, 8.348], [2.392, 6.875, 10.02], [1.338, 2.825, 10.731], [5.306, 8.948, 5.866], [1.695, 5.393, 10.177], [5.305, 8.027, 12.825], [5.923, 6.235, 5.224], [10.247, 4.506, 8.533], [1.723, 9.815, 6.926], [6.281, 4.722, 5.795], [6.855, 5.044, 7.284], [4.933, 3.802, 5.867], [8.547, 2.899, 7.203], [9.44, 5.187, 6.13], [0.447, 2.175, 7.796], [0.943, 2.064, 6.226], [4.836, 10.209, 6.824], [6.387, 3.251, 14.947], [7.595, 2.84, 10.425], [5.175, 2.77, 13.939], [2.311, 9.527, 19.4], [0.59, 6.318, 23.903], [0.585, 8.76, 23.965], [9.339, 2.372, 23.542], [2.336, 6.367, 21.944], [4.085, 6.317, 23.901], [2.337, 1.12, 21.96], [2.336, 7.613, 23.533], [5.891, 4.508, 18.914], [8.877, 0.352, 17.807], [9.336, 9.092, 22.151], [3.92, 8.156, 15.443], [5.838, 2.372, 23.542], [4.362, 4.79, 20.187], [7.472, 1.841, 17.247], [6.984, 6.041, 12.337], [5.247, 6.704, 16.337], [5.833, 6.371, 21.944], [5.299, 8.252, 17.589], [0.589, 4.955, 22.426], [2.336, 3.838, 22.145], [7.587, 8.76, 23.966], [0.587, 3.517, 23.961], [3.506, 2.66, 17.604], [9.336, 7.616, 23.535], [1.403, 4.859, 15.225], [9.697, 5.661, 17.987], [0.587, 10.162, 20.344], [1.587, 4.49, 17.629], [3.942, 0.432, 15.352], [9.2, 5.997, 19.885], [4.087, 10.206, 22.442], [0.538, 9.146, 18.173], [9.339, 6.368, 21.947], [8.401, 6.87, 16.992], [7.588, 10.208, 22.445], [5.838, 3.842, 22.147], [7.588, 1.075, 23.919], [2.337, 2.37, 23.542], [0.587, 10.207, 22.443], [9.34, 3.838, 22.143], [7.59, 4.954, 22.424], [0.59, 1.073, 23.919], [4.085, 8.758, 23.963], [9.353, 9.726, 19.38], [4.088, 1.072, 23.918], [6.74, 5.928, 17.703], [4.231, 5.396, 17.641], [7.513, 5.014, 20.161], [6.011, 3.355, 16.541], [5.838, 9.096, 22.155], [7.59, 3.517, 23.957], [5.837, 1.124, 21.96], [5.836, 7.614, 23.533], [5.902, 0.444, 17.813], [7.978, 9.084, 14.597], [7.023, 7.122, 15.372], [4.086, 4.954, 22.426], [2.336, 9.093, 22.152], [9.438, 0.147, 14.913], [9.338, 1.119, 21.961], [7.513, 10.29, 20.235], [7.585, 6.32, 23.897], [2.442, 4.549, 12.523], [3.136, 4.238, 16.303], [0.485, 5.175, 20.303], [4.297, 5.426, 14.971], [4.086, 3.515, 23.959], [10.285, 4.162, 16.614], [0.157, 10.008, 16.44], [5.828, 0.74, 19.823], [9.994, 5.335, 13.094], [7.448, 1.975, 15.099], [4.673, 5.967, 12.747], [1.216, 5.499, 13.584], [3.15, 10.233, 17.695], [3.66, 6.725, 11.028], [4.983, 9.724, 16.638], [3.773, 1.576, 13.928], [2.8, 1.312, 16.713], [9.108, 8.57, 16.248], [8.143, 4.26, 10.888], [9.171, 1.707, 14.023], [2.182, 7.076, 13.699], [8.391, 5.924, 13.875], [7.237, 2.063, 11.82], [2.504, 1.489, 12.601], [6.451, 2.56, 19.092], [4.093, 10.31, 20.238], [2.464, 5.595, 19.45], [2.602, 7.633, 19.305], [8.733, 7.805, 19.091], [6.334, 9.756, 15.469], [8.757, 7.63, 13.517], [7.096, 4.507, 14.286]]}, "structure_after_r2SCAN": {"cell_angstrom": [10.5, 10.5, 29.0], "elements": "O Si O Si O O Si Si O Si O Si O O O O Si O O O O Si Si O O O Si O O O O O Si O O O O Si O O O O Si O O Si Si Si O O O Si O O Si O O O O O O Si Si O O O O O Si Si Si Si O Hf O O Hf O O O Hf Hf O O O Hf O Hf O Hf O O Hf O O O O Hf O O O O O Hf Hf O O Hf Hf O O Hf Hf O Hf O O Hf O O O O O O O O Hf O Hf O Hf O O O O O O Hf O O O Hf Hf Hf O O Ce Ti O O Ti Ti Ti O O Ti O Ti O O O O Ce O O O O O", "tags": "001110000111110001010111100110010101011101101011111100110110000000000011112222222112121111212222121111112121222222222121111222211122121211112111111111111111111111111111", "positions_angstrom": [[10.264, 2.8, 5.311], [2.263, 7.018, 6.856], [1.001, 1.326, 16.788], [6.808, 0.517, 12.012], [3.137, 9.375, 13.088], [3.798, 2.827, 8.1], [10.419, 5.594, 7.351], [8.931, 3.667, 5.82], [3.517, 6.931, 5.852], [4.502, 9.298, 12.226], [4.464, 1.18, 9.934], [4.614, 2.722, 9.503], [6.229, 2.984, 9.512], [4.479, 9.268, 10.572], [2.628, 7.058, 8.436], [5.298, 7.05, 7.676], [6.586, 6.3, 8.269], [6.784, 10.419, 10.498], [7.691, 7.498, 8.334], [8.818, 6.714, 10.498], [1.378, 5.684, 6.672], [1.133, 1.523, 11.72], [2.682, 8.487, 14.416], [8.892, 2.273, 9.616], [0.944, 0.185, 10.833], [4.754, 1.205, 6.159], [3.985, 2.627, 6.496], [5.266, 0.255, 12.593], [10.278, 1.72, 12.561], [5.816, 10.239, 8.13], [1.142, 0.468, 5.941], [7.872, 10.426, 13.008], [9.658, 3.0, 8.381], [1.487, 9.226, 15.184], [2.437, 2.69, 5.948], [8.846, 3.145, 17.501], [10.167, 6.987, 8.128], [7.587, 5.764, 10.899], [3.86, 3.741, 10.528], [9.273, 5.69, 15.6], [7.506, 3.908, 5.034], [1.433, 8.146, 10.403], [5.365, 10.347, 9.707], [3.308, 9.922, 7.251], [9.944, 2.938, 14.974], [5.055, 7.336, 6.089], [0.651, 9.469, 9.836], [9.076, 7.6, 9.17], [6.378, 5.84, 9.799], [2.797, 2.609, 15.106], [9.579, 9.04, 9.682], [2.306, 4.111, 10.951], [1.452, 8.335, 6.347], [1.031, 9.946, 8.348], [2.383, 6.885, 10.02], [1.338, 2.841, 10.746], [5.306, 8.948, 5.866], [1.698, 5.4, 10.18], [5.325, 8.046, 12.822], [5.923, 6.235, 5.224], [10.247, 4.506, 8.533], [1.723, 9.815, 6.926], [6.281, 4.722, 5.795], [6.855, 5.044, 7.284], [4.933, 3.802, 5.867], [8.547, 2.899, 7.203], [9.44, 5.187, 6.13], [0.447, 2.175, 7.796], [0.943, 2.064, 6.226], [4.836, 10.209, 6.824], [6.393, 3.255, 14.97], [7.594, 2.849, 10.413], [5.189, 2.808, 13.937], [2.297, 9.488, 19.383], [0.571, 6.203, 23.89], [0.566, 8.645, 23.952], [9.32, 2.257, 23.529], [2.317, 6.252, 21.931], [4.066, 6.202, 23.888], [2.318, 1.005, 21.947], [2.317, 7.498, 23.52], [5.904, 4.461, 18.875], [8.876, 0.343, 17.807], [9.317, 8.977, 22.138], [3.928, 8.162, 15.43], [5.82, 2.257, 23.529], [4.353, 4.695, 20.149], [7.478, 1.808, 17.263], [6.937, 5.997, 12.338], [5.267, 6.72, 16.363], [5.814, 6.256, 21.931], [5.309, 8.259, 17.586], [0.57, 4.84, 22.413], [2.318, 3.723, 22.132], [7.568, 8.645, 23.954], [0.568, 3.402, 23.948], [3.489, 2.678, 17.598], [9.318, 7.501, 23.522], [1.417, 4.864, 15.204], [9.686, 5.635, 17.986], [0.579, 10.085, 20.339], [1.584, 4.489, 17.612], [3.951, 0.453, 15.336], [9.178, 5.94, 19.886], [4.068, 10.092, 22.43], [0.533, 9.155, 18.145], [9.32, 6.253, 21.935], [8.416, 6.888, 17.018], [7.569, 10.093, 22.432], [5.819, 3.728, 22.134], [7.569, 0.96, 23.906], [2.318, 2.255, 23.53], [0.568, 10.092, 22.43], [9.322, 3.723, 22.13], [7.571, 4.839, 22.411], [0.571, 0.958, 23.906], [4.066, 8.643, 23.95], [9.343, 9.701, 19.38], [4.069, 0.957, 23.905], [6.749, 5.915, 17.69], [4.22, 5.413, 17.623], [7.497, 4.94, 20.134], [5.98, 3.374, 16.552], [5.819, 8.981, 22.142], [7.572, 3.402, 23.944], [5.818, 1.009, 21.947], [5.817, 7.499, 23.52], [5.881, 0.429, 17.808], [7.977, 9.099, 14.593], [7.04, 7.124, 15.383], [4.068, 4.839, 22.413], [2.317, 8.978, 22.139], [9.424, 0.177, 14.915], [9.319, 1.004, 21.949], [7.491, 10.211, 20.216], [7.566, 6.205, 23.884], [2.468, 4.568, 12.525], [3.137, 4.249, 16.306], [0.468, 5.106, 20.283], [4.321, 5.456, 14.924], [4.067, 3.4, 23.946], [10.28, 4.177, 16.614], [0.153, 10.025, 16.428], [5.818, 0.685, 19.838], [9.994, 5.357, 13.091], [7.435, 1.969, 15.121], [4.668, 6.006, 12.776], [1.21, 5.512, 13.578], [3.138, 10.228, 17.669], [3.645, 6.744, 11.041], [4.983, 9.74, 16.637], [3.775, 1.617, 13.933], [2.793, 1.316, 16.706], [9.117, 8.578, 16.228], [8.147, 4.269, 10.873], [9.162, 1.734, 14.023], [2.2, 7.08, 13.703], [8.397, 5.933, 13.912], [7.218, 2.081, 11.804], [2.503, 1.488, 12.6], [6.455, 2.513, 19.078], [4.09, 10.23, 20.215], [2.451, 5.534, 19.477], [2.557, 7.587, 19.29], [8.758, 7.766, 19.083], [6.336, 9.759, 15.457], [8.696, 7.638, 13.478], [7.154, 4.495, 14.327]]}, "run_times": ["melt and quench of 2 cells with the learned potential PET-MAD, 64 runs (168 atoms): 2,931 to 5,860 s each on 4 vCPUs (AMD EPYC).", "r²SCAN relaxation, 128 runs (168 atoms): 215 to 11,271 s each on 16 vCPUs (AMD EPYC, Intel Xeon).", "HSE06 single point, 4 runs (168 atoms): 455 to 694 s each on 16 vCPUs (AMD EPYC)."]}